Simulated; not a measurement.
{"formula": "La4SiO8", "space_group": "Pnma", "property": "point defect", "of": {"defect": "O vacancy", "site": ["O", "8d", 0.0043, 0.5148, 0.26]}, "method": {"name": "r²SCAN supercell at one k-point, searched from several starting structures in PBEsol, corrected for its size, and set against HSE06's band edges", "program": "VASP 6.6.1, with our DFT code for the band edges and the permittivity, our DFT code for the search for higher spins, and pydefect 0.10.1 for the correction", "known_error": "Seven anion vacancies' levels were 0.6 eV from measured ones on average; formation energies were 0.5 eV off for Schottky and Frenkel pairs, nearly all in halides, and a like calculation of neutral oxygen vacancies was 0.8 eV off."}, "notes": ["The remaining notes are on the crystal's structure and ground state.", "The gap in r²SCAN is typically 20 to 30% too narrow, by our tests."], "values": {"host_band_gap_eV": 5.7, "stable_charges": [2, 1, 0, -1, -2], "transition_levels": [{"charges": "+2/+1", "above_valence_band_eV": 3.81, "below_conduction_band_eV": 1.9}, {"charges": "+1/0", "above_valence_band_eV": 4.68, "below_conduction_band_eV": 1.02}, {"charges": "0/-1", "above_valence_band_eV": 4.86, "below_conduction_band_eV": 0.84}, {"charges": "-1/-2", "above_valence_band_eV": 5.29, "below_conduction_band_eV": 0.41}], "formation_energy_with_fermi_level_at_valence_band_top_eV": {"+2": -6.61, "+1": -2.8, "0": 1.88, "-1": 6.73, "-2": 12.02}, "formation_energy_with_fermi_level_in_mid_gap_eV": -0.91, "growth_for_these_energies": {"favours_the_defect": "most", "chemical_potentials_from_elements_at_0_K_eV": {"O": -5.08}, "in_equilibrium_with": ["solid La₂O₃ from the Materials Project", "solid La₆Si₁₁ (structure by analogy)"]}, "opposite_growth": {"chemical_potentials_from_elements_at_0_K_eV": {"O": -1.1}, "in_equilibrium_with": ["O₂ gas at 1000 K and 1 bar"], "adds_to_formation_energy_eV": 3.98}, "unpaired_electrons": {"+2": 0, "+1": 1, "0": null, "-1": null, "-2": null}, "capture_of_a_carrier": {"charge_before": 1, "captures": "hole", "zero_phonon_line_eV": 3.81, "relaxation_energy_eV": null, "mean_phonon_energy_meV": null, "huang_rhys_factor": null, "classical_barrier_to_nonradiative_capture_eV": null, "emission_peak_if_radiative_eV": null, "emission_width_at_300_K_eV": null}}, "structure": {"cell": {"a": 18.127, "b": 7.642, "c": 5.795}, "sites": [["La", "4c", 0.0095, 0.25, 0.0124], ["La", "4c", 0.2185, 0.25, 0.0275], ["La", "8d", 0.1053, 0.0085, 0.514], ["Si", "4c", 0.3082, 0.25, 0.4927], ["O", "4c", 0.1166, 0.25, 0.2592], ["O", "4c", 0.1246, 0.25, 0.7688], ["O", "4c", 0.3386, 0.25, 0.7605], ["O", "4c", 0.3764, 0.25, 0.3014], ["O", "8d", 0.0043, 0.5148, 0.26], ["O", "8d", 0.2409, 0.5747, 0.9328]], "relaxed_in": "r²SCAN", "starting_structure": "a guess, made by putting other elements into another crystal's structure, and relaxing or resizing it with learned potentials"}, "ground_state": {"method": "r²SCAN", "program": "our DFT code", "energy_above_hull_meV_per_atom": 0, "magnetic_order": "none"}, "notes_on_the_results": {"notes": ["Charges from +2 to −2 were calculated, in a supercell of 104 atoms whose images lie 9.6 Å apart. There, at one mean-value k-point, away from Γ, VASP relaxed 14 defect structures with PBEsol, and then, with r²SCAN, the best at each charge that the defect held. A relaxation stops, often at its first step in the second functional, once it is predicted to gain under 4 meV more in the first or 8 meV in the second, and that gain is counted. One that runs out of steps may have up to 50 meV left. The size correction (after Kumagai and Oba) uses a static permittivity of 15.2 to 19.7 by axis. Of three sites it is on the one that is lowest at a charge of +2, by 1.01 and 2.14 eV in PBEsol. Its other charges were started only there, and on another site its levels may differ. Of the six sites that O has, only three were calculated.", "Aligned by the mean electrostatic potential, HSE06's valence-band top lies 0.66 eV below r²SCAN's, and its conduction-band bottom 0.48 eV above r²SCAN's, whose gap is 4.56 eV with the supercell's settings. Unless it is said below, a deep level stays put while those edges move, so its depth changes by that edge's shift.", "At a charge of +2, its 4 nearest La (at first 2.36 to 2.48 Å away) move by 0.2 to 0.4 Å outwards, and its 2 nearest O (at first 2.80 to 2.87 Å away) move about 0.3 Å inwards. At a charge of +1, with one unpaired electron and 80% of the atoms' spin on four La, its 4 nearest La (at first 2.36 to 2.48 Å away) move about 0.15 Å outwards, and its 2 nearest O (at first 2.80 to 2.87 Å away) move about 0.15 Å inwards. At a charge of 0, its 4 nearest La (at first 2.36 to 2.48 Å away) move about 0.05 Å outwards, and its 2 nearest O (at first 2.80 to 2.87 Å away) move about 0.05 Å inwards. At a charge of −1, with one unpaired electron and 44% of the atoms' spin on three La, its 4 nearest La (at first 2.36 to 2.48 Å away) move by under 0.05 Å on average, and its 2 nearest O (at first 2.80 to 2.87 Å away) move about 0.05 Å outwards. At a charge of −2, with two unpaired electrons, its 4 nearest La (at first 2.36 to 2.48 Å away) move by under 0.05 Å on average, and its 2 nearest O (at first 2.80 to 2.87 Å away) move about 0.1 Å outwards.", "Where a closed shell's last filled and first empty orbitals lay close in energy and were at least partly localised, our DFT code relaxed it in r²SCAN both without spin and as a triplet. For the charge of −2, where they lay 0.38 eV apart, the triplet was then relaxed in VASP too, and there it lies 0.12 eV lower than the closed shell, and so takes its place. So the spin at −2 is unsure in r²SCAN. No state with opposed spins and no net moment was sought.", "At a charge of +1 the defect can capture a hole from the valence-band top, which frees 3.81 eV. The energy that the atoms then give to phonons is too sensitive to the small forces that were left on the initial structure, so it isn't given, and nor is what follows from it. Any error in HSE06's gap passes into these energies. The hole is taken from its band's edge, though by this method it first traps itself in this crystal, by 0.85 eV, which would lower the zero-phonon line by as much.", "The spin isn't settled, since with two unpaired electrons the charge of 0 lies only about 0.02 eV higher than with none; and with three unpaired electrons the charge of −1 lies only about 0.13 eV higher than with one. Much of the conduction-band bottom lies on La, whose 4f levels r²SCAN misplaces, so the defect's levels are less sure than usual.", "O₂ is taken as no richer than at 1000 K and 1 bar, and all else is at 0 K. With the Fermi level less than 3.30 eV above the valence-band top its energy is below zero, so it would form until it had pushed the Fermi level back.", "The level (−1/−2) lies inside r²SCAN's own conduction band, and would leave the gap if it moved with that edge to HSE06's. The charge 0 is stable by only 0.09 eV, which is within this method's error, so it may not be stable at all. Each charge's spin was chosen at a k-point that splits degenerate levels, and in PBEsol unless another came close there or a triplet was run as above, so a higher one may be the true one. HSE06 often makes so wide a gap too narrow, by a few tenths of an eV or, in the widest, by over 2 eV, so levels may lie further from one edge or both than is given, and one just inside the true gap may be missed. The edges' error also passes into the formation energies of charged states, and of those with a shallow or localised carrier."]}, "run_times": {"this_property": ["Our DFT code, r²SCAN single point (52 atoms, 12 k-points): 14 s on 4 vCPUs (AMD EPYC).", "Our DFT code, HSE06 single point with band energies (52 atoms, 8 k-points, bands at 2 k-points): 5.4 min on 32 vCPUs (AMD EPYC).", "Our DFT code, r²SCAN single point with band energies (52 atoms, 30 k-points, bands at 4 k-points): 11 s on 16 vCPUs (AMD EPYC).", "Our DFT code, r²SCAN DFPT Γ-point phonons, permittivity and Born charges with their ground state (52 atoms, 12 k-points, further k-points of its own for the field's response): 3.9 min on 16 vCPUs (Intel Xeon).", "pydefect, finite-size charge corrections, 20 runs: 2 to 4 s each on 4 vCPUs, summing to 51 s.", "Our DFT code, r²SCAN relaxation of a supercell's atoms, to compare its spins (103 atoms, 1 k-point, 3 steps): 2.5 min on 4 vCPUs (Intel Xeon).", "Our DFT code, r²SCAN relaxation of a supercell's atoms, to compare its spins (103 atoms, 1 k-point, spin-polarised, 7 steps): 5.4 min on 16 vCPUs (Intel Xeon).", "Its runs, timed or not, include those on the perfect crystal, and any on an element, but not those behind its hull of competing phases."]}}